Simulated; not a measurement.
{"formula": "YRh3Si2", "space_group": "Imma", "property": "Seebeck coefficient against doping and temperature", "of": {"carriers": "holes"}, "method": {"name": "Boltzmann equation at a constant relaxation time, on HSE06's bands with spin–orbit coupling, as our own script fitted them to its levels and r²SCAN's", "program": "The DFT code and BoltzTraP2 26.3.1", "known_error": "In our tests on five undoped semimetals at 300 K, it had the wrong sign in two, and missed the measured coefficients by 8 to 79 μV/K, while it gave another, Fe₂VAl, a false gap of about 1 eV. In later tests with the DFT code on ScAs and WSi₂, whose bands overlap by over 1 eV, it had the right signs, and missed their small coefficients by up to 7 μV/K. Our only test on a doped crystal whose bands overlap by over 0.1 eV in r²SCAN was Cu₃SbSe₄, which is really a semiconductor, and there it missed measured coefficients by up to 370 μV/K."}, "notes": ["BoltzTraP2 interpolated the bands from 771 k-points that symmetry leaves distinct, and misses further points near the edges by about 10 meV.", "Each mass is that of one parabolic band with as many holes and the same conductivity or Seebeck coefficient. Those are of the holes alone, and count the undoped crystal's own among them.", "The values without an axis are for grains of all orientations side by side.", "While one sign of carrier conducts, the coefficient depends on how the relaxation time changes with energy, and not on its length. The second set of values has scattering in proportion to the density of states, which in doped crystals missed measurements by more, nearly always falling short, and sometimes had the wrong sign. Among undoped semimetals it had the measured sign in CoSi, NbP, NbAs, TaAs and ScAs, but on r²SCAN's bands not in Fe₂VAl.", "Doping only moves the Fermi level in the static crystal's bands, which is crude at 10²¹ per cm³. Phonon drag and polarons are left out, and whether the crystal can be so doped or so heated isn't calculated."], "caution": "Some of these results are doubtful; see the notes after them.", "values": {"seebeck_coefficient_microvolt_per_K": null}, "structure": {"cell": {"a": 7.133, "b": 9.571, "c": 5.522}, "sites": [["Y", "4e", 0, 0.25, 0.7081], ["Rh", "4c", 0.25, 0.25, 0.25], ["Rh", "8f", 0.2848, 0, 0], ["Si", "8h", 0, 0.078, 0.1954]], "relaxed_in": "r²SCAN", "starting_structure": "a calculated one from the Materials Project"}, "ground_state": {"method": "r²SCAN", "program": "dft", "energy_above_hull_meV_per_atom": 0, "magnetic_order": "none"}, "notes_on_the_results": {"notes": ["The fit to HSE06's levels misses by more than our check allows. So the figures are only a guide, and aren't counted as this crystal's values.", "The bands are r²SCAN's, corrected by a fit to HSE06's own levels at 62 k-points. Near the edges the fit misses a point that is left out of it by about 36 meV, on average.", "The bands have an overlap of 0.61 eV, against an overlap of 0.61 eV in r²SCAN with spin–orbit coupling. A narrow gap or an overlap can change much with the method, and these results with it. HSE06 was made self-consistent on a thin k-mesh, which can widen a narrow gap by about 0.05 eV.", "Within 0.3 eV of their top, the valence bands have maxima at a point near k = (0.3, 0, 0.01) (2 valleys), at a point near k = (0.3, 0.56, 0.45) (8 valleys, 0.08 eV lower) and at the zone-boundary point k = (0.5, 0, 0.5) (2 valleys, 0.17 eV lower). Here k is in the reciprocal axes of the conventional cell. Valleys with a barrier of under 15 meV between them count as one.", "If the real crystal has a gap, even HSE06 may leave it too narrow or closed, since the structure was relaxed without one, which can move the bonds that set it.", "The undoped crystal's own electrons and holes change the coefficient by 10 μV/K or more up to 10²¹ per cm³ at 300 K, up to 10²¹ at 600 K and up to 10²¹ at 900 K, and the second set's often at heavier doping and lower temperature too. Those values hang on the overlap, and on giving electrons and holes the same relaxation time.", "The undoped values hang on the overlap, and the coefficient above all on the assumption that electrons and holes have the same relaxation time. At 900 K the two sets disagree even in its sign, so the bands alone don't settle it.", "The highest power factor is sought among the dopings of 10¹⁷ to 10²¹ per cm³ that give the coefficient the carriers' own sign, and leave the Fermi level within 0.5 eV of the overlap. At 300, 600 and 900 K it is still rising at one of those limits. At 300, 600 and 900 K its coefficient is under 100 μV/K in size, so the carriers' own conduction of heat would leave a poor thermoelectric.", "The remaining notes are on the crystal's structure and ground state.", "Learned potentials relaxed some other structures of this formula and put them higher, and DFT didn't calculate them, so one may still be lower."]}, "run_times": {"this_property": ["r²SCAN+SOC single point with band energies, 14 runs (12 atoms, 288 k-points): from 17 s (bands at 8 k-points) to 47 s (bands at 88 k-points) on 16 vCPUs (AMD EPYC), summing to 7.4 min.", "Gaussian-process model of a hybrid's correction to the bands, 5 runs: 2 s each on 4 vCPUs (Intel Xeon), summing to 10 s.", "HSE06+SOC single point with band energies, 4 runs (12 atoms, 3×3×3 k-mesh, light settings): from 7.7 min (bands at 12 k-points) to 11 min (bands at 18 k-points) on 16 vCPUs (AMD EPYC), summing to 35 min.", "BoltzTraP2, band interpolation and Boltzmann transport (12 atoms, 11 bands, 771 irreducible k-points): 21 s on 4 vCPUs (Intel Xeon).", "BoltzTraP2, band interpolation and search for valleys (12 atoms, 11 bands, 771 irreducible k-points): 16 s on 4 vCPUs (Intel Xeon).", "Together these used 11 vCPU-hours."]}}